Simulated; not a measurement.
{"formula": "Ba3RuO7", "space_group": "P4/mbm", "property": "dielectric response", "method": {"name": "r²SCAN perturbation theory, at 0 K", "program": "dft", "known_error": "In our tests against measurements, in r²SCAN, electronic permittivities were typically 5% off (81 crystals)."}, "notes": ["HSE06, or a U, can also open a gap in a crystal that is really a metal, and an insulator's response then doesn't apply to it."], "caution": "The crystal's structure or ground state is in some doubt; see the notes after the results.", "values": {"static_permittivity": null, "electronic_permittivity": null, "ionic_permittivity": null, "refractive_index": null, "principal_refractive_indices": null, "birefringence": null, "reflectance_below_the_gap": null, "electronic_polarisability_Å3_per_formula_unit": null, "static_permittivity_tensor": null, "electronic_permittivity_tensor": null, "born_charges_e": null, "infrared_active_frequencies_cm-1": null, "permittivity_that_each_adds": null, "other_optical_frequencies_cm-1": null, "highest_polar_longitudinal_frequency_cm-1": null}, "structure": {"cell": {"a": 7.775, "c": 5.684}, "sites": [["Ba", "2a", 0, 0, 0], ["Ba", "4h", 0.1816, 0.6816, 0.5], ["Ru", "2d", 0, 0.5, 0], ["O", "2b", 0, 0, 0.5], ["O", "4g", 0.1685, 0.6685, 0], ["O", "8k", 0.3821, 0.8821, 0.233]], "relaxed_in": "r²SCAN", "starting_structure": "a calculated one from the Alexandria database"}, "ground_state": {"method": "r²SCAN", "program": "dft", "energy_above_hull_meV_per_atom": 136, "magnetic_order": "none"}, "notes_on_the_results": {"notes": ["No permittivity is given. In r²SCAN the crystal has no gap, so it screens a steady field completely.", "The crystal has no gap in r²SCAN, and a separate run found one of 0.38 eV in HSE06. In our tests on eight semiconductors of Ru or Ir, HSE06's gaps were 0.3 eV wider than measured on average, and r²SCAN's were the nearer in six.", "The remaining notes are on the crystal's structure and ground state.", "The ground state's bands, in r²SCAN, touch or overlap only slightly, and that functional can close a real gap."]}}